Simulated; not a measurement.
{"material": "Cu₃Al with Bi on 2 of 6 Al sites", "family": "alloyed compounds of solder joints and wire bonds", "design": {"compound": "Cu3Al", "pad_additive": "none", "pad_percent": 20, "solder_additive": "Bi", "solder_percent": 40}, "formula": "Cu9Al2Bi", "started_from": "a structure of the plain compound from a list of calculated crystals, which a learned potential may have relaxed", "space_group_of_that_start": "Pmmn", "method": "r²SCAN, at 0 K, with the cell and atoms relaxed and without spin–orbit coupling", "check_against_measurements": {"summary": "For plain compounds the change of volume passed its check against diffraction, where differences between two missed by 1.6 percentage points (root mean square, 106 crystals), or 2.1 for those of Fe and Co (19). So did an additive's effect on it in alloys without Fe or Co, missing by 0.8 in 10 series. The heat was compared with calorimetry on 52 crystals, and on 11 additions, whose effects it missed by 3.7 kJ for each mole of atoms, against a bar of 2.5, and the energy above rivals is unchecked.", "properties": {"change of volume": {"bar": "missed, with an error in an additive's effect of 1.01 percentage points in alloys with Fe or Co, the only ones that missed, against a bar of 1 and 1.7 for predicting no change", "least_change_taken_as_resolved": "2.2 percentage points"}, "heat of reaction": {"bar": "missed, with an error in a change of 11 kJ for each mole of atoms, against a bar of 8 and 27 for predicting no change", "least_change_taken_as_resolved": "11.1 kJ/mol of atoms"}}}, "warnings": "The compound is in the lowest of the ordered structures that were tried, which isn't always the one that is known, and it may form only when hot or under pressure. Most measured compounds of Cu, Ni, Fe and Co give out more heat than is calculated, so a positive heat needn't mean that one doesn't form. The rivals are the elements and a list of binary compounds, calculated in the same way, with no solid solutions or ternary compounds. Phonons aren't tested.", "volume_change_on_forming_from_the_solid_elements_percent": -7.28, "heat_of_formation_kJ_per_mole_of_atoms": -2.77, "energy_above_its_rivals_kJ_per_mole_of_atoms": 10.22, "rivals_lowest_mixture_by_shares_of_the_atoms": {"Cu": 0.25, "Bi": 0.083, "Cu3Al": 0.667}, "largest_move_of_an_atom_on_relaxing_angstrom": 0.24, "largest_strain_of_the_cells_shape_percent": 1.9, "passes_the_test_of_stability": false, "test_of_stability": "On relaxing, no atom moves by over 0.6 Å and the cell's shape strains by at most 12%. The crystal also lies at most 5 kJ for each mole of atoms above its rivals, or, if the compound without additives already lies above its own rivals, at most 5 kJ more than that.", "volume_cubic_angstrom_per_atom": 13.262, "density_g_per_cm3": 8.711, "structure_before_relaxing": {"cell_angstrom": [[6.352, 0.0, 0.0], [2.9327, 6.1602, 0.0], [0.4866, 1.2768, 8.1487]], "symbols": ["Al", "Al", "Cu", "Cu", "Cu", "Cu", "Cu", "Cu", "Al", "Bi", "Cu", "Cu", "Cu", "Cu", "Cu", "Cu", "Bi", "Al", "Cu", "Cu", "Cu", "Cu", "Cu", "Cu"], "fractional_positions": [[0.55853, 0.97073, 0.77927], [0.44147, 0.02927, 0.22073], [0.39059, 0.30471, 0.94529], [0.60941, 0.69529, 0.05471], [0.80859, 0.97117, 0.02975], [0.64254, 0.30327, 0.19581], [0.19141, 0.02883, 0.97025], [0.02413, 0.3634, 0.13753], [0.2252, 0.6374, 0.1126], [0.10814, 0.69593, 0.55407], [0.05725, 0.97137, 0.27863], [0.27608, 0.36196, 0.38804], [0.47525, 0.63783, 0.36309], [0.3092, 0.96994, 0.52914], [0.85808, 0.6955, 0.30358], [0.6908, 0.03006, 0.47086], [0.89186, 0.30407, 0.44593], [0.7748, 0.3626, 0.8874], [0.72392, 0.63804, 0.61196], [0.94275, 0.02863, 0.72137], [0.14192, 0.3045, 0.69642], [0.97587, 0.6366, 0.86247], [0.52475, 0.36217, 0.63691], [0.35746, 0.69673, 0.80419]]}, "structure_after_relaxing": {"cell_angstrom": [[6.2801, -0.0114, -0.0365], [2.8884, 6.1134, 0.0009], [0.431, 1.2916, 8.2847]], "symbols": ["Al", "Al", "Cu", "Cu", "Cu", "Cu", "Cu", "Cu", "Al", "Bi", "Cu", "Cu", "Cu", "Cu", "Cu", "Cu", "Bi", "Al", "Cu", "Cu", "Cu", "Cu", "Cu", "Cu"], "fractional_positions": [[0.55778, 0.96462, 0.78877], [0.44222, 0.03538, 0.21123], [0.39052, 0.30807, 0.94612], [0.60948, 0.69193, 0.05388], [0.80111, 0.97306, 0.02372], [0.63792, 0.30541, 0.17925], [0.19889, 0.02694, 0.97628], [0.03254, 0.36599, 0.12588], [0.22429, 0.6415, 0.10584], [0.1125, 0.69235, 0.55512], [0.05121, 0.9783, 0.25121], [0.3063, 0.35866, 0.36898], [0.46971, 0.66746, 0.3443], [0.32517, 0.97834, 0.54117], [0.85351, 0.71071, 0.27703], [0.67483, 0.02166, 0.45883], [0.8875, 0.30765, 0.44488], [0.77571, 0.3585, 0.89416], [0.6937, 0.64134, 0.63102], [0.94879, 0.0217, 0.74879], [0.14649, 0.28929, 0.72297], [0.96746, 0.63401, 0.87412], [0.53029, 0.33254, 0.6557], [0.36208, 0.69459, 0.82075]]}, "additives_sites": "One ordered arrangement, the lowest that the learned potential PET-MAD found on relaxing candidates. It also gave the starting volume.", "unused_percentage": "Where the design's additive is \"none\", nothing is added, and the percentage beside it has no effect.", "run_times": ["search of arrangements with the learned potential PET-MAD (24 atoms): 41 s on 16 vCPUs (AMD EPYC).", "r²SCAN relaxation of the cell (24 atoms): 400 s on 16 vCPUs (Intel Xeon).", "r²SCAN relaxation of the cell (24 atoms): 309 s on 60 vCPUs (AMD EPYC).", "r²SCAN bands in the DFT code (24 atoms): 37 s on 60 vCPUs (AMD EPYC)."]}